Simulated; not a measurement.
{"material": "amorphous SiO₂/largely crystalline HfO₂ with an oxide layer of Na", "family": "dipole layers between amorphous silica and largely crystalline hafnia", "design": {"dopant": "Na", "codopant": null, "share": 50}, "added_cations_1e14_per_cm2": {"Na": 7.26}, "method": "Learned potentials made this structure. NEP89 quenched the two films, and PET-MAD relaxed them, and then, with every mass set to 25 u, melted the middle of the stack at 5000 K, held it at 3200 K for 4.5 ps, cooled it to 1400 K in 9 ps and then to 100 K, and relaxed it. r²SCAN at 500 eV (PAW, Γ point, dipole correction) then relaxed it for up to 12 steps, towards 0.12 eV/Å. Atoms tagged 0 stayed where the potentials put them, and those tagged 2 moved as one body. The undoped stacks' and crystalline oxides' values were calculated beforehand in the DFT code, with the same PAW files. A threshold shift is the vacuum step of a blank, which is the same stack with a layer of HfO₂, less this stack's.", "check_against_measurements": "This method missed its check: for six elements, differences between mean shifts were 0.32 V off, where 0.25 was allowed and predicting no change gives 0.44. That supports a large change's direction, and not its size. The other quantities are unchecked. No measured shift was compared for Na.", "limits": "There is no silicon channel, gate metal or fixed charge, and the layer was put at the interface by hand. The potentials have no explicit long-range electrostatics. PET-MAD's energies favour large dipoles more than r²SCAN's do, so it probably exaggerates differences between layers. The slab's free faces can set its gap. The melt's height is fixed by an assumed volume for each oxide, which the added thickness mostly repeats.", "note": "This is one small glass. Its step scatters from glass to glass by 0.6 to 1.2 V, depending on the layer, so only the mean of many is a prediction. A state's shares are as the DFT code divides it among the atoms, and another division would give other shares.", "zero_of_the_shifts": "The blank only adds HfO₂ to HfO₂, which should shift nothing, yet its vacuum step lies 0.26 ± 0.05 V from that of the stack with no layer, for an unknown cause. So the zero of these shifts is unsure by about that much, and those from the blank were mostly more negative than the measured ones.", "threshold_shift_of_all_cells_V": {"mean": -1.595, "standard_error": 0.097, "cells": 127, "mean_from_the_stack_with_no_layer": -1.33}, "r2SCAN": {"vacuum_step_hafnia_less_silica_eV": 0.763, "slab_gap_eV": 3.465, "highest_filled_state_shares": {"O": 0.94, "Si": 0.0, "Hf": 0.05, "Na": 0.01}, "lowest_empty_state_shares": {"O": 0.7, "Si": 0.26, "Hf": 0.0, "Na": 0.05}, "threshold_shift_V": -2.159, "largest_force_left_eV_per_angstrom": 0.091, "dopants": {"Na": {"effective_coordination_number": 4.52, "oxygen_bond_angstrom": 2.423, "share_of_its_oxygens_on_Si": 0.59, "share_of_its_oxygens_on_Hf": 0.59}}, "Si_O_Si_bridges": 42, "oxygens_on_one_Si": 12, "O_O_bonds": 0}, "structure_from_the_learned_potentials": {"cell_angstrom": [10.5, 10.5, 28.0], "elements": "O O Si O Si O O O O O Si Si O O O O O O O Si O O Si O O O O O Si O O O O Si O Si O Si O O Si O O O Si O O O Si O Si Si Si Si Si O O O O O O O O O Si Si Si Si O Si O Si O O O Hf O O O O O O O Hf Hf O O O O O Hf Hf O O O O O O Hf Hf O O Hf O Hf O O Hf Hf O Hf Hf O O Hf O Hf O O Hf O O O O O O Hf O Hf O O Hf O O O Hf O Hf Hf O O Hf Hf O O O Na Na O Na Na Na Na Na O Na", "tags": "111011001000011111000100110010101011101010011011010000000011000001111111212212121112222111212211112111111221122112221222212122221122111211222112111111111111", "positions_angstrom": [[1.209, 1.794, 9.903], [10.195, 3.974, 9.174], [2.179, 0.545, 9.448], [2.556, 7.418, 8.652], [0.035, 2.784, 10.273], [5.41, 3.732, 12.061], [2.048, 0.667, 7.825], [3.734, 3.728, 5.891], [1.47, 9.595, 9.758], [0.396, 8.59, 7.607], [4.088, 7.032, 8.302], [5.14, 9.681, 6.772], [4.251, 5.845, 7.214], [2.339, 2.038, 14.193], [2.232, 9.912, 14.043], [7.99, 4.312, 12.167], [0.185, 7.36, 9.97], [1.332, 6.019, 11.951], [7.866, 5.01, 7.502], [4.957, 4.532, 6.576], [5.914, 10.472, 7.974], [8.155, 0.03, 9.317], [1.022, 4.642, 8.465], [4.654, 8.32, 7.512], [9.278, 9.281, 16.421], [6.524, 8.752, 10.088], [7.579, 8.41, 7.803], [7.849, 2.363, 8.242], [6.777, 3.61, 11.301], [9.134, 9.117, 5.73], [0.409, 3.61, 11.612], [1.551, 3.405, 7.553], [7.038, 4.38, 9.834], [1.189, 8.236, 8.955], [7.957, 0.248, 14.631], [0.231, 7.16, 11.628], [4.62, 8.107, 11.852], [7.139, 3.821, 8.322], [2.962, 3.953, 12.083], [9.204, 5.132, 5.359], [1.706, 4.568, 11.391], [6.347, 9.361, 5.697], [3.873, 10.435, 6.099], [2.015, 4.831, 9.745], [1.587, 8.427, 13.832], [7.524, 7.031, 5.616], [6.809, 6.578, 11.476], [9.23, 1.95, 10.596], [2.306, 0.413, 6.241], [3.566, 0.713, 10.138], [7.704, 5.474, 5.954], [7.001, 9.549, 8.797], [0.225, 5.644, 5.747], [2.143, 3.384, 6.011], [7.676, 8.526, 6.177], [5.615, 3.677, 7.792], [6.231, 4.824, 5.547], [2.024, 1.841, 5.508], [4.971, 6.69, 9.605], [6.79, 2.04, 10.712], [0.423, 7.21, 5.291], [0.58, 5.734, 7.341], [1.295, 9.807, 5.576], [1.266, 4.502, 5.182], [0.193, 8.676, 6.016], [5.666, 7.589, 10.842], [7.841, 5.932, 12.584], [7.966, 1.571, 9.688], [9.265, 6.652, 12.11], [9.237, 0.189, 15.62], [2.764, 7.34, 14.012], [1.71, 0.729, 14.89], [9.211, 6.977, 20.983], [0.064, 0.668, 14.746], [7.462, 9.73, 22.757], [5.714, 8.441, 22.377], [5.785, 0.406, 16.77], [2.216, 4.457, 20.793], [0.626, 5.936, 19.165], [3.966, 2.047, 22.816], [7.491, 0.571, 19.157], [5.131, 1.32, 13.564], [3.66, 5.932, 19.046], [9.218, 3.198, 22.381], [0.463, 0.613, 21.282], [5.72, 4.449, 20.796], [0.467, 2.047, 22.81], [4.97, 2.974, 15.52], [0.462, 0.905, 19.174], [4.401, 5.03, 14.35], [9.212, 8.442, 22.375], [9.162, 5.01, 18.58], [3.959, 9.731, 22.751], [7.463, 7.29, 22.804], [2.337, 4.831, 16.518], [3.041, 2.844, 18.436], [4.004, 0.466, 19.165], [7.488, 6.049, 19.222], [7.463, 5.858, 21.277], [5.766, 9.984, 18.502], [2.184, 7.403, 16.961], [0.14, 3.49, 18.313], [2.426, 7.794, 18.932], [4.275, 8.426, 18.643], [0.123, 7.806, 16.778], [3.961, 7.292, 22.803], [3.964, 4.487, 22.749], [2.296, 1.086, 18.361], [9.148, 1.798, 18.598], [0.459, 9.733, 22.748], [3.962, 5.86, 21.277], [3.333, 6.293, 15.621], [6.134, 4.914, 17.308], [7.468, 2.045, 22.818], [3.964, 0.613, 21.289], [0.465, 4.488, 22.744], [6.33, 1.434, 15.149], [5.717, 9.7, 20.798], [2.214, 6.98, 20.979], [5.718, 3.196, 22.384], [2.216, 1.728, 20.995], [9.369, 6.326, 17.073], [5.713, 6.974, 20.987], [8.034, 3.381, 18.505], [2.211, 9.703, 20.793], [9.216, 4.452, 20.794], [2.216, 3.199, 22.379], [5.717, 1.724, 21.002], [4.035, 3.009, 13.691], [6.767, 8.334, 18.002], [9.214, 1.728, 20.997], [7.465, 0.61, 21.29], [7.427, 3.145, 14.956], [0.427, 7.999, 14.835], [0.688, 8.667, 18.522], [2.212, 8.444, 22.372], [5.078, 6.904, 16.282], [1.97, 4.473, 18.398], [0.463, 5.862, 21.271], [7.468, 4.486, 22.752], [9.208, 9.703, 20.796], [5.659, 6.667, 18.26], [6.202, 4.668, 15.389], [0.464, 7.292, 22.799], [9.069, 1.347, 16.73], [2.088, 0.599, 16.464], [4.075, 10.222, 12.198], [7.312, 8.082, 15.679], [7.359, 6.041, 14.104], [8.779, 8.472, 19.034], [3.909, 6.131, 12.473], [5.67, 3.17, 18.767], [8.388, 6.509, 9.464], [9.272, 2.644, 13.661], [0.846, 8.447, 12.351], [4.138, 2.83, 10.228]]}, "structure_after_r2SCAN": {"cell_angstrom": [10.5, 10.5, 28.0], "elements": "O O Si O Si O O O O O Si Si O O O O O O O Si O O Si O O O O O Si O O O O Si O Si O Si O O Si O O O Si O O O Si O Si Si Si Si Si O O O O O O O O O Si Si Si Si O Si O Si O O O Hf O O O O O O O Hf Hf O O O O O Hf Hf O O O O O O Hf Hf O O Hf O Hf O O Hf Hf O Hf Hf O O Hf O Hf O O Hf O O O O O O Hf O Hf O O Hf O O O Hf O Hf Hf O O Hf Hf O O O Na Na O Na Na Na Na Na O Na", "tags": "111011001000011111000100110010101011101010011011010000000011000001111111212212121112222111212211112111111221122112221222212122221122111211222112111111111111", "positions_angstrom": [[1.297, 1.814, 9.938], [10.217, 3.948, 9.176], [2.225, 0.544, 9.447], [2.556, 7.418, 8.652], [0.092, 2.778, 10.295], [5.482, 3.86, 12.052], [2.048, 0.667, 7.825], [3.734, 3.728, 5.891], [1.503, 9.6, 9.738], [0.396, 8.59, 7.607], [4.088, 7.032, 8.302], [5.14, 9.681, 6.772], [4.251, 5.845, 7.214], [2.355, 2.331, 14.118], [2.251, 10.205, 13.841], [8.06, 4.427, 12.148], [0.178, 7.379, 9.951], [1.314, 6.089, 11.956], [7.866, 5.01, 7.502], [4.957, 4.532, 6.576], [5.914, 10.472, 7.974], [8.141, 0.043, 9.321], [1.022, 4.642, 8.465], [4.654, 8.32, 7.512], [9.408, 9.666, 16.456], [6.533, 8.762, 10.08], [7.579, 8.41, 7.803], [7.849, 2.363, 8.242], [6.847, 3.69, 11.309], [9.134, 9.117, 5.73], [0.467, 3.645, 11.607], [1.551, 3.405, 7.553], [7.079, 4.417, 9.818], [1.189, 8.236, 8.955], [8.02, 0.499, 14.63], [0.239, 7.251, 11.613], [4.627, 8.2, 11.821], [7.139, 3.821, 8.322], [3.031, 4.113, 12.014], [9.204, 5.132, 5.359], [1.722, 4.653, 11.368], [6.347, 9.361, 5.697], [3.873, 10.435, 6.099], [2.003, 4.906, 9.723], [1.598, 8.708, 13.726], [7.524, 7.031, 5.616], [6.812, 6.62, 11.444], [9.301, 1.915, 10.568], [2.306, 0.413, 6.241], [3.639, 0.701, 10.087], [7.704, 5.474, 5.954], [7.001, 9.549, 8.797], [0.225, 5.644, 5.747], [2.143, 3.384, 6.011], [7.676, 8.526, 6.177], [5.615, 3.677, 7.792], [6.231, 4.824, 5.547], [2.024, 1.841, 5.508], [4.97, 6.707, 9.606], [6.858, 2.108, 10.743], [0.423, 7.21, 5.291], [0.58, 5.734, 7.341], [1.295, 9.807, 5.576], [1.266, 4.502, 5.182], [0.193, 8.676, 6.016], [5.66, 7.62, 10.834], [7.862, 6.041, 12.562], [7.999, 1.587, 9.703], [9.267, 6.778, 12.079], [9.327, 0.521, 15.584], [2.771, 7.629, 13.927], [1.766, 0.987, 14.775], [9.375, 7.43, 20.868], [0.125, 0.95, 14.645], [7.625, 10.183, 22.641], [5.878, 8.894, 22.262], [5.88, 0.733, 16.693], [2.38, 4.91, 20.678], [0.811, 6.403, 19.034], [4.129, 2.5, 22.7], [7.649, 1.001, 19.035], [5.153, 1.545, 13.536], [3.812, 6.323, 18.933], [9.382, 3.651, 22.266], [0.627, 1.066, 21.167], [5.883, 4.902, 20.681], [0.631, 2.5, 22.695], [5.025, 3.246, 15.48], [0.62, 1.347, 19.051], [4.438, 5.307, 14.295], [9.376, 8.895, 22.26], [9.309, 5.422, 18.488], [4.123, 10.184, 22.636], [7.627, 7.742, 22.688], [2.43, 5.245, 16.444], [3.105, 3.171, 18.235], [4.17, 0.89, 19.054], [7.638, 6.465, 19.102], [7.627, 6.311, 21.162], [5.91, 10.351, 18.441], [2.33, 7.832, 16.832], [0.279, 3.927, 18.236], [2.563, 8.188, 18.824], [4.42, 8.815, 18.567], [0.262, 8.181, 16.723], [4.124, 7.744, 22.688], [4.127, 4.94, 22.634], [2.44, 1.392, 18.216], [9.301, 2.217, 18.486], [0.623, 10.186, 22.632], [4.126, 6.313, 21.162], [3.449, 6.671, 15.55], [6.165, 5.227, 17.286], [7.631, 2.498, 22.703], [4.128, 1.066, 21.174], [0.629, 4.941, 22.629], [6.407, 1.722, 15.081], [5.881, 10.153, 20.683], [2.378, 7.433, 20.864], [5.882, 3.648, 22.268], [2.38, 2.18, 20.88], [9.513, 6.689, 16.951], [5.877, 7.427, 20.871], [8.188, 3.799, 18.381], [2.375, 10.156, 20.678], [9.38, 4.905, 20.678], [2.38, 3.652, 22.264], [5.88, 2.177, 20.886], [4.091, 3.253, 13.68], [6.891, 8.711, 17.903], [9.378, 2.181, 20.882], [7.629, 1.063, 21.175], [7.477, 3.446, 14.947], [0.443, 8.388, 14.764], [0.87, 9.117, 18.425], [2.376, 8.896, 22.257], [5.234, 7.233, 16.17], [2.116, 4.847, 18.327], [0.626, 6.315, 21.156], [7.632, 4.939, 22.636], [9.371, 10.156, 20.681], [5.796, 7.035, 18.178], [6.225, 4.959, 15.376], [0.628, 7.745, 22.684], [9.227, 1.774, 16.598], [2.193, 0.817, 16.328], [4.179, 10.349, 12.21], [7.374, 8.519, 15.61], [7.412, 6.227, 14.069], [8.92, 8.974, 18.897], [3.775, 6.31, 12.439], [5.831, 3.485, 18.712], [8.377, 6.506, 9.52], [9.532, 3.128, 14.038], [0.852, 8.575, 12.255], [4.199, 2.814, 10.326]]}, "run_times": ["melt and quench of 2 cells with the learned potential PET-MAD, 64 runs (156 atoms): 2,113 to 5,849 s each on 4 vCPUs (AMD EPYC, Intel Xeon).", "r²SCAN relaxation, 127 runs (156 atoms): 108 to 734 s each on 16 vCPUs (AMD EPYC, Intel Xeon).", "HSE06 single point, 4 runs (156 atoms): 373 to 751 s each on 16 vCPUs (AMD EPYC, Intel Xeon)."]}